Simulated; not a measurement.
{"formula": "LaMgGeBr", "space_group": "R-3m", "property": "spin–orbit splittings at the band edges", "method": {"name": "r²SCAN with spin–orbit coupling", "program": "dft", "known_error": "In our tests on 11 semiconductors with no atom heavier than tellurium, r²SCAN's split-off energies were typically 5% under the measured ones (in Carrier and Wei, arXiv:cond-mat/0403409), while its gaps are usually too narrow, and its spin splittings have had only one test against measurement (Sakano et al., arXiv:1205.3005)."}, "notes": ["The bands, and so the gap, were made self-consistent with spin–orbit coupling, with no atom moved.", "The crystal has an inversion, which with time reversal keeps every level twofold, so no band's spins are split.", "Coordinates of k are in the reciprocal axes of the conventional cell."], "caution": "The crystal's structure or ground state is in some doubt; see the notes after the results.", "structure": {"cell": {"a": 4.45, "c": 40.224}, "sites": [["La", "6c", 0, 0, 0.0866], ["Mg", "6c", 0, 0, 0.3104], ["Ge", "6c", 0, 0, 0.3797], ["Br", "6c", 0, 0, 0.2029]], "relaxed_in": "r²SCAN+rVV10", "starting_structure": "a calculated one from the Alexandria database"}, "values": {"r²SCAN_gap_without_the_coupling_eV": 1.11, "r²SCAN_gap_with_the_coupling_eV": 1.07, "valence_top_at": "Γ", "conduction_bottom_at": "zone-boundary point k = (0.5, 0, 0.5)", "valence_spin_splitting_meV": 0, "valence_spin_splitting_coefficient_α_eV_Å": 0, "conduction_spin_splitting_meV": 0, "conduction_spin_splitting_coefficient_α_eV_Å": 0}, "ground_state": {"method": "r²SCAN+rVV10", "program": "dft", "energy_above_hull_meV_per_atom": 0, "magnetic_order": "none"}, "notes_on_the_results": {"notes": ["Without the coupling, neither edge is a threefold level that lies clear of the other bands, so no split-off energy is given.", "The remaining notes are on the crystal's structure and ground state.", "At its size, the gap in r²SCAN+rVV10 is typically 20 to 40% too narrow, by our tests, and can be under half the real one."]}, "run_times": {"this_property": ["r²SCAN single point, 2 runs (8 atoms): 8 s (49 k-points) and 13 s (196 k-points) on 4 vCPUs (Intel Xeon).", "r²SCAN single point with band energies, 2 runs (8 atoms, 49 k-points): 14 s (bands at 42 k-points) and 16 s (bands at 40 k-points) on 4 vCPUs (Intel Xeon).", "r²SCAN+SOC single point with band energies (8 atoms, 49 k-points, with a search for the band edges over many further k-points): 8 s on 16 vCPUs (AMD EPYC).", "Together these used 5.5 vCPU-minutes."]}}